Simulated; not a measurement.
{"formula": "YB6", "space_group": "Pm-3m", "property": "the elastic constants, and the bulk, shear and Young's moduli", "method": {"name": "small strains, starting from the crystal as relaxed in revPBE+D3", "program": "our DFT code", "run_in": "revPBE+D3", "as_run": ["Our DFT code strained the relaxed crystal, in revPBE+D3."], "in_general": "The cell is strained slightly along each independent direction, its atoms are relaxed, and the elastic constants are read from the stresses, in the ground state's own method and magnetic order. The moduli are Hill's means for a dense polycrystal at 0 K. They say how a perfect crystal gives at first, and nothing of when it yields or breaks. Our DFT code, VASP or ABINIT gives the forces and stresses, and our own scripts fit the constants to them. Outside our DFT code they also relax the atoms, and they correct VASP's stress for its cutoff."}, "notes": ["Our DFT code strained the relaxed crystal, in revPBE+D3."], "caution": "Some of these results are doubtful; see the notes after them.", "structure": {"cell": {"a": 4.059}, "sites": [["Y", "1a", 0, 0, 0], ["B", "6f", 0.1983, 0.5, 0.5]], "relaxed_in": "revPBE+D3", "starting_structure": "a calculated one from the Materials Project"}, "values": {"bulk_modulus_in_GPa": 179, "shear_modulus_in_GPa": 81, "Young's_modulus_in_GPa": 211}, "notes_on_the_results": {"notes": ["Elastic constants in GPa (atoms relaxed under strains of about 2%): C₁₁ = 481, C₁₂ = 28.4, C₄₄ = 33.7.", "A polycrystal, by Hill's mean: bulk modulus 179 GPa, shear modulus 80.9 GPa, Young's modulus 211 GPa, Poisson's ratio 0.30. The crystal is so anisotropic that the mean is only a rough guide, since Reuss's and Voigt's bounds put the shear modulus between 51.1 and 111 GPa."]}, "run_times": {"this_calculation": ["Our DFT code, revPBE+D3 relaxation in a fixed cell for the elastic constants, 2 runs (7 atoms, 17×17×17 k-mesh, 5 steps): 10 to 11 s each on 16 vCPUs (AMD EPYC)."]}}